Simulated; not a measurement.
{"formula": "TaVS4", "space_group": "P2/m", "property": "plasma frequency and Fermi velocity", "method": {"name": "r²SCAN+rVV10", "program": "The DFT code and BoltzTraP2 26.3.1", "known_error": "In our tests on 28 metals, its plasma frequencies missed the measured ones by 13% in the median and were mostly too high, most of all in the magnets Fe and FeSn, at 1.7 and 2.6 times the measured."}, "notes": ["BoltzTraP2 interpolated the bands from 4959 irreducible k-points. The sums over the Fermi surface are at 300 K, without spin–orbit coupling. The plasma frequency is Drude's, unscreened. All electrons are taken to have one mean free path λ, which isn't calculated. Correlations that make electrons heavier are left out.", "These are the figures of the magnetic order that is given, and can change much with that order.", "The remaining notes are on the crystal's structure and ground state.", "Without a U, r²SCAN+rVV10 can turn an insulating sulfide or selenide with moments into a metal, as r²SCAN did GaV₄S₈ in our tests, though most such metals had no gap in HSE06 either.", "r²SCAN+rVV10 can give a metal moments that are too large, or that the real one lacks, and can choose the wrong order."], "structure": {"cell": {"a": 5.834, "b": 3.364, "c": 6.311, "beta": 108.61}, "sites": [["Ta", "1a", 0, 0, 0], ["V", "1e", 0.5, 0.5, 0], ["S", "2m", 0.2563, 0, 0.7606], ["S", "2n", 0.2532, 0.5, 0.2467]], "relaxed_in": "r²SCAN+rVV10", "starting_structure": "a calculated one from the Alexandria database"}, "values": {"plasma_frequency_eV": 1.94, "rms_fermi_velocity_1e5_m_per_s": 3.02, "resistivity_times_mean_free_path_1e-16_ohm_m2": 42.9, "lowest_plasma_frequency_eV": 0.53, "highest_plasma_frequency_eV": 3.12, "resistivity_times_mean_free_path_along_best_axis_1e-16_ohm_m2": 17.5, "resistivity_times_mean_free_path_along_worst_axis_1e-16_ohm_m2": 367}, "ground_state": {"method": "r²SCAN+rVV10", "program": "dft", "energy_above_hull_meV_per_atom": 13, "magnetic_order": "antiferromagnetic"}, "notes_on_the_results": {"notes": ["The plasma frequency is 3.12 eV along b, 1.12 at 6° from a and 0.53 at 6° from the normal to the ab plane, with a root mean square of 1.94. On their own k-mesh, these sums have 0.31 states per eV and atom at the Fermi level.", "The resistivity times λ is 17.5 × 10⁻¹⁶ Ω m² along b, 98.3 at 6° from a and 367 at 6° from the normal to the ab plane, with a harmonic mean of 42.9.", "The remaining notes are on the crystal's structure and ground state.", "Another structure of this formula, one from our own calculations in space group Pmn2_1, lies 8 meV per atom below the crystal."]}, "run_times": {"this_property": ["r²SCAN+rVV10 single point with band energies, 18 runs (12 atoms, 432 k-points, spin-polarised): from 44 s (bands at 98 k-points) to 68 s (bands at 620 k-points) on 16 vCPUs (AMD EPYC), summing to 17 min.", "BoltzTraP2, band interpolation and Boltzmann transport, 4 runs (12 atoms, 12 bands): from 4 s (98 irreducible k-points) to 19 s (1,848 irreducible k-points) on 4 vCPUs (AMD EPYC), summing to 32 s.", "BoltzTraP2, band interpolation and Boltzmann transport (12 atoms, 12 bands, 4,959 irreducible k-points): 56 s on 32 vCPUs (AMD EPYC).", "Together these used 5.1 vCPU-hours."]}}